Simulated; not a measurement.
{"formula": "C14H8N2", "space_group": "P2_1/c", "property": "refractive index and optical absorption", "method": {"name": "r²SCAN+rVV10 by independent particles, moved to HSE06's gap, without excitons, local fields, phonons or spin–orbit coupling", "program": "dft", "known_error": "In our tests on three crystals of molecules or rare-gas atoms the refractive index was 6 to 9% too high, partly because their relaxed cells are denser than the measured ones."}, "notes": ["Local fields, which are strong in a molecule or a molecular ion, would lower the index most along its bonds, and can halve the birefringence.", "The onsets rest on HSE06's gap, which is too narrow in such crystals, and leave out excitons, which lower a real edge and so take back much of that error, or reverse it. In our two tests, that gap lay 0.3 and 0.4 eV above the measured edge of absorption.", "Coordinates of k are in the reciprocal axes of the conventional cell.", "The remaining notes are on the crystal's structure and ground state.", "In a crystal of molecules, the gap in r²SCAN+rVV10 was typically 35 to 45% narrower than by G₀W₀ in our tests."], "values": {"refractive_index_at_long_wavelengths": 2.09, "electronic_permittivity": 4.38, "refractive_index_at_589_nm": 2.3, "refractive_index_at_589_nm_by_polarisation": {"at 15° from a": 1.64, "along b": 2.39, "at 18° from c": 2.73}, "birefringence_at_long_wavelengths": 0.806, "birefringence_at_589_nm": 1.09, "abbe_number": 5.4, "onset_of_direct_absorption_at_1_per_μm_eV": 3.06, "onset_above_band_gap_eV": 0.21, "onset_of_direct_absorption_at_10_per_μm_eV": 3.11, "direct_absorption_at_589_nm_per_μm": 0, "efficiency_of_an_ideal_solar_cell_0.5_μm_thick_by_direct_absorption_percent": 3.6}, "structure": {"cell": {"a": 3.688, "b": 7.965, "c": 15.222, "beta": 93.38}, "sites": [["C", "4e", 0.0411, 0.0421, 0.0401], ["C", "4e", 0.047, 0.7139, 0.4514], ["C", "4e", 0.0417, 0.2108, 0.6302], ["C", "4e", 0.212, 0.5447, 0.6121], ["C", "4e", 0.2188, 0.7008, 0.0252], ["C", "4e", 0.289, 0.047, 0.1894], ["C", "4e", 0.2987, 0.7183, 0.6027], ["H", "4e", 0.0235, 0.5791, 0.8597], ["H", "4e", 0.2841, 0.5689, 0.0183], ["H", "4e", 0.4276, 0.5154, 0.7454], ["H", "4e", 0.4335, 0.7187, 0.1588], ["N", "4e", 0.2054, 0.2088, 0.1984]], "relaxed_in": "r²SCAN+rVV10", "starting_structure": "a measured one from the Crystallography Open Database"}, "ground_state": {"method": "r²SCAN+rVV10", "program": "dft", "energy_above_hull_meV_per_atom": 190, "magnetic_order": "none"}, "notes_on_the_results": {"notes": ["Every transition is moved up by 0.55 eV, which makes the least direct gap 3.06 eV, as in HSE06. The band gap in HSE06 is 2.85 eV, and without phonons nothing is absorbed between the two.", "The transition across r²SCAN+rVV10's least direct gap, at the zone-boundary point k = (0.5, 0, 0), is allowed: its Kane energy 2|p|²/m is 1.69 eV, as a mean over polarisations.", "Some polarisation reaches 1 per μm at 3.06 eV, and at 3.36 eV all of them do, a spread of 0.30 eV. The first polarisation lies nearly perpendicular to the ab plane and the last at 9° from a, 85° apart.", "Up to 10 eV, the mean ε₂, smoothed by 0.1 eV, has 6 peaks, of which the lowest in energy and the most prominent are 13 at 3.3 eV, 6.1 at 3.8 eV, 5.6 at 5.2 eV and 7.1 at 6.6 eV.", "Sunlight (AM1.5G) offers 2.8 mA/cm² above the band gap of 2.85 eV, of which a film 500 nm thick on a mirror, with no reflection at its front, absorbs 1.5 by direct transitions. With only the radiative loss of a perfect absorber with that gap, a film's efficiency would be 3.6%.", "The remaining notes are on the crystal's structure and ground state.", "Its volume ends 5% smaller than in the measured structure from which it began. The calculation leaves out thermal and zero-point expansion."]}, "run_times": {"this_property": ["HSE06 single point with band energies (48 atoms, 24 k-points, bands at 4 k-points): 33 s on 16 vCPUs (AMD EPYC).", "r²SCAN+rVV10 single point with independent-particle optics (48 atoms, 42 k-points, 186 bands, k·p interpolation between the k-points): 29 s on 16 vCPUs (AMD EPYC).", "r²SCAN+rVV10 single point with independent-particle optics (48 atoms, 42 k-points, 1 k-point for the optics, 66 empty bands): 20 s on 16 vCPUs (AMD EPYC).", "Together these used 22 vCPU-minutes."]}}